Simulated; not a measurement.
{"formula": "Ru2Ge3", "space_group": "Pbcn", "property": "point defect", "of": {"defect": "In on Ge's site", "site": ["Ge", "8d", 0.1344, 0.3989, 0.4025]}, "method": {"name": "HSE06 supercell at one k-point, with the atoms relaxed from where r²SCAN left them after a search in PBEsol, and corrected for its size, with r²SCAN's changes of energy in a larger supercell of 160 atoms", "program": "VASP 6.6.1, with our DFT code for the band gap and the permittivities, and pydefect 0.10.1 for the correction", "known_error": "Only two deep acceptors' levels were checked, which were 0.06 and 0.13 eV deeper than measured; those tests had no larger supercell and no relaxation in the hybrid."}, "notes": ["This method can miss carriers that trap themselves on low-spin Co in its oxides, so it may miss one on Ru here, and a shallow level may in truth be deep.", "Only the nearest neighbours are listed, so longer bonds may be left out. An element's sites are numbered in the order in which the structure lists them.", "A shallow level's depth isn't the hybrid's own, since the model takes its mass and permittivity from the study in r²SCAN.", "The remaining notes are on the crystal's structure and ground state.", "In an intermetallic compound, boride, carbide or silicide of a transition metal, the gap in r²SCAN can be too wide as well as too narrow."], "caution": "Some of these results are doubtful; see the notes after them.", "structure": {"cell": {"a": 11.462, "b": 9.248, "c": 5.726}, "sites": [["Ru", "4c", 0, 0.0434, 0.25], ["Ru", "4c", 0, 0.5741, 0.25], ["Ru", "8d", 0.2462, 0.1877, 0.2414], ["Ge", "8d", 0.074, 0.2158, 0.9591], ["Ge", "8d", 0.1344, 0.3989, 0.4025], ["Ge", "8d", 0.1749, 0.0666, 0.5878]], "relaxed_in": "r²SCAN", "starting_structure": "a calculated one from the Materials Project"}, "values": {"host_band_gap_eV": 0.87, "stable_charges": [0, -1], "transition_levels": [{"charges": "0/-1", "above_valence_band_eV": 0.0, "below_conduction_band_eV": 0.87, "kind": "shallow acceptor"}]}, "ground_state": {"method": "r²SCAN", "program": "our DFT code", "energy_above_hull_meV_per_atom": 0, "magnetic_order": "none"}, "notes_on_the_results": {"notes": ["Charges from +1 to −1 were calculated, in a supercell of 80 atoms whose images lie 10.9 Å apart. There, at one mean-value k-point, away from Γ, VASP relaxed 43 defect structures with PBEsol, and then, with r²SCAN, the best at each charge that the defect held. A relaxation stops, often at its first step in the second functional, once it is predicted to gain under 4 meV more in the first or 8 meV in the second, and that gain is counted. One that runs out of steps may have up to 50 meV left. The size correction (after Kumagai and Oba) uses a static permittivity of 57 to 106 by axis, from our DFT code's perturbation theory with r²SCAN. That functional gives this crystal a direct gap of only 0.53 eV, so the permittivity is a rough one, from a coarse k-mesh that avoids the points of high symmetry. Each of three sites of Ge had its own search through the charges. The numbers here are for the site Ge2, on which the defect costs least in r²SCAN, to within 0.05 eV, at a charge of −1.", "VASP then relaxed the perfect cell and two of the defect's structures in HSE06, on the same lattice. The perfect cell's atoms moved by up to 0.01 Å, which gained 0.01 eV, and the defect's structures were given the same moves beforehand. The valence-band top is the perfect cell's highest level, moved by r²SCAN's step from its k-point to the true top, and the gap of 0.9 eV is HSE06's by our DFT code.", "With r²SCAN, VASP also relaxed the states that are stable or nearly so in a larger supercell, of 160 atoms whose images lie 14.7 Å apart, and corrected them likewise. That changed their energies by −0.01 eV at −1. HSE06 wasn't run in that cell, and its energies at those charges are given the same changes.", "As the Fermi level rises through the gap, the defect's charge goes from 0 to −1. (0/−1) is shallow: no deeper state of its hole was found, and a hydrogen-like model with a calculated band mass of 0.26 free-electron masses binds it by under 0.01 eV. No positive state was found to be stable in the gap.", "Counting from the valence-band top, the study from r²SCAN's energies, in the same gap, has (0/−1) shallow, under 0.01 eV from the valence-band top by a hydrogen-like model.", "At a charge of −1, it has 4 Ru at 2.52 to 2.66 Å and 3 Ge at 2.86 to 3.01 Å, where Ge had 4 Ru at 2.40 to 2.53 Å and 3 Ge at 2.86 to 3.03 Å.", "In HSE06 some of the charge is in a band at a charge of 0, so that state is left out.", "The defect's own relaxation in HSE06 gained 0.01 eV at −1.", "The levels on the other sites are only for information, and are from r²SCAN's energies in the first supercell, counted from HSE06's valence-band top. On Ge1 it costs 0.09 eV more in mid-gap, and has (0/−1) shallow, under 0.01 eV from the valence-band top by a hydrogen-like model. On Ge3 it costs 0.15 eV more in mid-gap, and has (0/−1) shallow, under 0.01 eV from the valence-band top by a hydrogen-like model.", "These further numbers aren't settled. A state at a charge of 0 isn't counted, since some of the charge is in a band. If it is counted, then by HSE06's own states, at 0 and −1, (0/−1) lies 0.26 eV inside the valence band. The energy of so spread a hole depends on the cell. At its one k-point, the perfect crystal's highest filled level lies 0.45 eV below the valence-band top, and the hole gains up to 0.11 eV by exchange with itself."]}, "run_times": {"this_property": ["Our DFT code, r²SCAN single point (40 atoms, 16 k-points): 32 s on 4 vCPUs (AMD EPYC).", "Our DFT code, HSE06 single point with band energies (40 atoms, 16 k-points, bands at 4 k-points): 6.2 min on 32 vCPUs (AMD EPYC).", "Our DFT code, r²SCAN single point with band energies (40 atoms, 32 k-points, bands at 4 k-points): 18 s on 16 vCPUs (AMD EPYC).", "Our DFT code, r²SCAN DFPT permittivity and Born charges with their ground state (40 atoms, 16 k-points): 25 min on 16 vCPUs (AMD EPYC).", "Our DFT code, r²SCAN DFPT Γ-point phonons with their ground state (40 atoms, 16 k-points): 6.5 h on 16 vCPUs (AMD EPYC).", "pydefect, finite-size charge corrections, 43 runs: 2 to 4 s each on 4 vCPUs, summing to 1.7 min.", "Its runs, timed or not, include those on the perfect crystal, and the semilocal search for the defect's structures."]}}